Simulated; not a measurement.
{"formula": "VPt12Zn3", "space_group": "P4/mmm", "property": "a calculation that gave no result", "of": {"calculation": "a calculation of field gradients", "settings": {"element": "Pt", "spin_orbit": false}}, "method": {"name": "a calculation of field gradients, for the crystal as relaxed in r²SCAN", "program": "dft"}, "notes": ["The remaining notes are on the crystal's structure and ground state.", "r²SCAN can give a metal moments that are too large, or that the real one lacks, and can choose the wrong order."], "caution": "The crystal's structure or ground state is in some doubt; see the notes after the results.", "structure": {"cell": {"a": 3.891, "c": 15.577}, "sites": [["V", "1a", 0, 0, 0], ["Pt", "1c", 0.5, 0.5, 0], ["Pt", "1d", 0.5, 0.5, 0.5], ["Pt", "2h", 0.5, 0.5, 0.2486], ["Pt", "4i", 0, 0.5, 0.1223], ["Pt", "4i", 0, 0.5, 0.3747], ["Zn", "1b", 0, 0, 0.5], ["Zn", "2g", 0, 0, 0.2519]], "relaxed_in": "r²SCAN", "starting_structure": "a calculated one from the Alexandria database"}, "ground_state": {"method": "r²SCAN", "program": "dft", "energy_above_hull_meV_per_atom": 1, "magnetic_order": "antiferromagnetic", "kind_of_order_is_decided_in_this_method": false}, "notes_on_the_results": {"notes": ["The electrons settled in another state when they were calculated again.", "The remaining notes are on the crystal's structure and ground state.", "The magnetic order is undecided, since the lowest states are too close to rank with confidence."]}, "run_times": {"this_calculation": ["r²SCAN single point with electric field gradients, 4 runs (32 atoms, spin-polarised, 800 eV cutoff): from 3.4 min (128 k-points) to 5.6 min (242 k-points) on 16 vCPUs (AMD EPYC), summing to 17 min."]}}